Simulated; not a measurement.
{"material": "amorphous Sb₃₇Ge₃₂S₃₁", "family": "selector and phase-change alloys", "design": {"base": "Ge", "second": "S", "second_percent": 31, "third": "Sb", "third_percent": 37, "fourth": null, "fourth_percent": 0}, "nominal_atomic_percent": {"Ge": 32.0, "S": 31.0, "Sb": 37.0}, "method": "One cell of this glass, which learned potentials quenched from the melt and DFT then relaxed. One cell's values scatter about the glass's. The melts were cooled under a load, which was chosen to bring six trial glasses near their measured densities. So fast a quench leaves more disorder than a real glass has, and the composition may really crystallise or unmix. VASP then calculated the cells in r²SCAN+rVV10 at one k-point, without spin. A cell counts as relaxed if no force is over 0.15 eV/Å. A learned potential proposes how the ions follow a strain or a field, and directions in which it slides are pinned. That can leave one cell's modulus a fifth too high. The moduli are Voigt's averages, an upper bound. Neighbours are counted within 0.4 Å of the sum of their covalent radii but not across four-membered rings, and their means are over the atoms. The mean bond length averages each kind of bond's median. The formation energy is from the elements' crystals and molecules, whose runs had their own cutoff and k-meshes, with no correction. The electrons' responses are plain r²SCAN's. The spectrum is of independent electrons on a finer mesh, with the empty bands raised by HSE06's shift. Tauc's line is fitted where α is 100,000 to 400,000 per cm. The index is at 1550 nm, from that spectrum alone. The index leaves out the defects' absorption, below the Tauc gap or under 0.25 eV in r²SCAN. A nearly gapless cell's index can be a fifth from the others'.", "check_against_measurements": {"summary": "Against measurements on chalcogenide films and glasses, this method's mean error, and its root-mean-square error in a change, were: density 3% low and 4% (32 cases, and 1 with no value); Young's modulus 14% low and 20% (32 cases); index 7% high and 11% (18 cases); dielectric constant κ 4% high and 24% (8 cases, and 2 with no value); Tauc gap 22% low and 29% (27 cases). Over amorphous materials of all sorts, they were 1% high and 2% for 50 bond lengths, and 1% high and 13% for 53 coordination numbers. Between like materials the Tauc gap did no better than predicting no change. There were too few cases to judge dielectric constant κ. No formation energy or thermal conductivity was compared.", "properties": {"density": {"bar": "met", "least_change_taken_as_resolved": "10%"}, "Young's modulus": {"bar": "missed, with an error in a change of 20%, against a bar of 13% and 44% for predicting no change", "least_change_taken_as_resolved": "22%"}, "refractive index": {"bar": "missed, with an error in a change of 11%, against a bar of 3.5% and 22% for predicting no change", "least_change_taken_as_resolved": "13%"}, "mean bond length": {"bar": "missed, with an error in a change of 2.7% among films, against a bar of 2% and 22% for predicting no change", "least_change_taken_as_resolved": "4%"}, "mean coordination number": {"bar": "missed, with an error in a change of 13% (15% among films), against a bar of 10% and 69% for predicting no change", "least_change_taken_as_resolved": "17%"}}, "failed": {"Tauc gap, between like materials": "an error in a change of 29%, against a bar of 9% and 24% for predicting no change"}}, "doubts": ["Its gap in r²SCAN is under 0.25 eV on the spectrum's finer mesh, and defect levels often inflate such a cell's ε∞, which here is 20.2."], "atoms_in_the_cell": {"Ge": 33, "S": 32, "Sb": 38}, "density_g_per_cm3": 4.802, "youngs_modulus_gpa": 35.298, "mean_coordination": 3.068, "mean_bond_length_angstrom": 2.567, "formation_energy_ev_per_atom": -0.022, "refractive_index": 4.616, "bulk_modulus_gpa": 26.269, "shear_modulus_gpa": 13.831, "electronic_dielectric_constant": 20.202, "hse06_gap_between_levels_at_gamma_ev": 0.572, "failures": [], "structure_from_the_learned_potential": {"cubic_cell_side_angstrom": 14.004, "positions_angstrom": {"Ge": [[1.495, 0.67, 6.295], [3.152, 2.547, 8.987], [4.365, 3.424, 3.012], [9.871, 8.906, 6.696], [1.965, 6.686, 7.553], [2.902, 12.622, 5.821], [8.148, 3.888, 11.616], [7.97, 11.142, 1.915], [1.31, 9.36, 4.545], [8.399, 13.764, 4.221], [0.371, 7.677, 0.502], [12.697, 2.539, 8.878], [3.768, 7.633, 8.904], [0.1, 0.554, 8.37], [8.351, 7.654, 1.168], [6.624, 10.766, 8.631], [5.551, 6.029, 9.599], [10.786, 5.179, 1.08], [5.549, 12.568, 5.632], [13.978, 8.023, 2.98], [2.988, 13.06, 13.135], [13.225, 13.302, 0.442], [8.893, 5.145, 8.665], [10.671, 6.752, 13.104], [8.005, 2.089, 13.305], [5.254, 5.404, 6.132], [9.358, 0.6, 10.406], [1.711, 10.875, 13.297], [1.62, 4.612, 8.855], [11.552, 2.876, 0.408], [10.48, 4.854, 11.523], [11.578, 10.977, 11.698], [12.609, 12.567, 8.639]], "S": [[8.362, 5.158, 1.131], [11.062, 5.368, 3.31], [1.652, 0.961, 9.923], [7.731, 7.031, 3.888], [3.167, 2.096, 6.762], [0.041, 11.28, 0.948], [13.428, 11.447, 10.463], [9.843, 1.499, 4.27], [6.33, 12.862, 7.752], [3.319, 5.198, 0.305], [10.887, 5.687, 9.482], [5.597, 11.08, 10.684], [3.229, 9.673, 0.748], [13.731, 4.143, 7.679], [13.62, 5.505, 0.749], [10.192, 10.719, 1.205], [9.615, 1.806, 0.835], [13.019, 11.595, 6.607], [11.784, 8.036, 5.755], [6.869, 10.996, 13.952], [7.589, 6.973, 9.237], [6.393, 0.529, 4.869], [8.105, 13.379, 2.019], [5.403, 4.283, 8.145], [5.859, 3.712, 4.699], [9.03, 5.528, 6.467], [11.358, 0.668, 11.505], [3.02, 5.678, 5.754], [10.789, 2.396, 7.66], [8.688, 7.725, 12.811], [10.881, 9.151, 8.686], [6.003, 7.72, 1.364]], "Sb": [[4.191, 3.044, 12.314], [0.353, 5.36, 3.127], [7.931, 2.647, 9.268], [2.427, 9.215, 10.606], [5.47, 1.19, 10.5], [1.348, 2.421, 1.256], [9.893, 12.757, 8.572], [0.671, 5.323, 11.284], [12.579, 8.587, 12.678], [5.961, 5.341, 12.145], [11.333, 8.457, 3.361], [7.321, 7.335, 6.29], [0.211, 9.356, 6.995], [11.489, 11.369, 3.271], [0.931, 0.731, 12.955], [3.784, 12.827, 10.514], [13.871, 7.852, 10.199], [4.786, 13.734, 1.105], [13.696, 2.277, 4.993], [11.45, 0.736, 5.973], [3.056, 1.008, 3.07], [1.49, 11.885, 3.678], [10.714, 12.894, 13.459], [3.206, 5.871, 2.66], [7.5, 13.761, 12.15], [8.617, 4.742, 3.639], [5.701, 2.439, 0.669], [4.065, 10.986, 2.766], [5.418, 9.034, 13.472], [12.49, 3.049, 11.705], [4.543, 9.524, 7.218], [9.393, 10.41, 10.18], [7.045, 10.393, 4.366], [2.49, 6.989, 12.844], [3.868, 8.576, 4.444], [9.477, 11.525, 5.369], [2.331, 11.105, 8.034], [12.946, 1.342, 2.281]]}}, "structure_relaxed_by_dft": {"cubic_cell_side_angstrom": 14.067, "positions_angstrom": {"Ge": [[1.261, 0.709, 6.473], [2.96, 2.659, 9.097], [4.292, 3.321, 3.073], [9.673, 9.073, 6.953], [2.269, 6.654, 7.652], [2.672, 12.757, 6.209], [8.204, 3.891, 11.666], [8.317, 11.175, 1.78], [1.86, 9.134, 4.409], [8.295, 13.732, 4.301], [0.23, 7.725, 0.59], [12.577, 2.804, 8.861], [3.862, 7.747, 9.12], [13.921, 0.74, 8.487], [8.352, 7.602, 1.094], [6.626, 10.696, 8.776], [5.642, 6.1, 9.606], [10.893, 5.267, 0.985], [5.247, 12.762, 5.87], [14.059, 8.173, 3.089], [2.972, 13.271, 13.031], [13.397, 13.316, 0.404], [8.927, 5.166, 8.556], [10.73, 6.831, 13.045], [7.955, 2.132, 13.404], [5.303, 5.207, 6.153], [9.424, 0.685, 10.426], [2.026, 10.972, 13.432], [1.471, 4.71, 8.901], [11.49, 2.886, 0.365], [10.531, 4.89, 11.508], [11.601, 11.128, 11.856], [12.669, 12.689, 8.822]], "S": [[8.41, 5.145, 0.869], [10.891, 5.424, 3.255], [1.477, 1.077, 9.994], [7.239, 6.4, 3.613], [2.95, 2.159, 6.847], [0.178, 11.275, 0.765], [13.489, 11.716, 10.733], [9.765, 1.393, 4.305], [6.639, 12.723, 7.646], [3.13, 5.228, 0.235], [10.906, 5.74, 9.455], [5.597, 11.327, 10.801], [3.597, 10.049, 0.83], [13.654, 4.451, 7.704], [13.636, 5.51, 0.895], [10.612, 10.991, 1.269], [9.521, 1.906, 0.957], [13.254, 11.598, 6.961], [11.419, 8.053, 5.879], [7.333, 10.982, 13.846], [7.624, 7.034, 9.01], [6.339, 0.527, 5.003], [8.019, 13.373, 2.09], [5.359, 4.292, 8.243], [5.735, 3.422, 4.826], [8.966, 5.243, 6.306], [11.412, 0.77, 11.529], [3.173, 5.791, 5.722], [10.718, 2.68, 7.538], [8.723, 7.759, 12.778], [10.804, 9.18, 8.918], [6.007, 7.787, 1.23]], "Sb": [[4.224, 3.049, 12.096], [0.418, 5.477, 3.243], [8.007, 2.716, 9.288], [2.378, 9.48, 10.701], [5.497, 1.132, 10.366], [1.362, 2.372, 1.368], [9.99, 12.805, 8.711], [0.56, 5.614, 11.305], [12.619, 8.717, 12.753], [6.027, 5.355, 12.129], [11.173, 8.649, 3.522], [7.294, 7.046, 6.013], [0.498, 8.449, 6.701], [11.789, 11.51, 3.511], [0.915, 0.87, 13.052], [3.708, 12.923, 10.43], [13.888, 8.157, 10.21], [4.811, 13.762, 0.921], [13.58, 2.219, 4.936], [11.335, 0.791, 6.096], [3.101, 0.768, 2.99], [2.073, 11.785, 3.813], [10.83, 13.021, 13.614], [3.279, 5.878, 2.61], [7.51, 13.89, 12.132], [8.578, 4.403, 3.27], [5.554, 2.464, 0.57], [5.015, 11.24, 3.612], [5.502, 9.271, 13.493], [12.551, 3.096, 11.69], [4.451, 9.678, 7.454], [9.394, 10.535, 10.407], [8.045, 9.645, 3.894], [2.331, 7.175, 13.004], [4.579, 8.652, 4.75], [9.527, 11.588, 5.356], [1.675, 10.823, 7.891], [12.919, 1.32, 2.292]]}}, "run_times": ["melt and quench on a learned NEP in LAMMPS, and an anneal on PET-MAD-S 1.6, 6 runs (97 to 103 atoms): 974 to 1,305 s each on 4 vCPUs (AMD EPYC).", "r²SCAN+rVV10 relaxation in VASP, 6 runs (97 to 103 atoms): 326 to 1,597 s each on 16 vCPUs (AMD EPYC, Intel Xeon).", "r²SCAN response to a field in VASP, 2 runs (97 to 103 atoms): 1,944 to 3,195 s each on 16 vCPUs (AMD EPYC, Intel Xeon).", "r²SCAN+rVV10 force constants in VASP, 2 runs (97 to 103 atoms): 548 to 876 s each on 16 vCPUs (AMD EPYC, Intel Xeon).", "r²SCAN+rVV10 elastic constants in VASP, 6 runs (97 to 103 atoms): 814 to 1,467 s each on 16 vCPUs (AMD EPYC, Intel Xeon).", "HSE06 levels in VASP, 4 runs (97 to 103 atoms): 157 to 383 s each on 16 vCPUs (AMD EPYC, Intel Xeon).", "r²SCAN optical spectrum in VASP, 4 runs (97 to 103 atoms): 393 to 588 s each on 16 vCPUs (AMD EPYC, Intel Xeon).", "r²SCAN response to a field in VASP, with no result, 2 runs: 65 to 9,250 s each on 16 vCPUs (AMD EPYC, Intel Xeon)."]}